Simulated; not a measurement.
{"formula": "La3AuSnSe7", "space_group": "P6_3", "property": "Mössbauer parameters", "of": {"nucleus": "197Au"}, "method": {"name": "r²SCAN+rVV10", "program": "dft", "known_error": "Those of linear gold(I) were 11 to 38% too small, and those of square-planar gold(III) up to 1.9 mm/s off, most of all where the measured one is near zero."}, "notes": ["Spin–orbit coupling is left out, which can move the gradients at and beside Au and Sn. In our tests it moved some heavy elements' by next to nothing, and Bi's in Bi₂Se₃ by over half.", "The remaining notes are on the crystal's structure and ground state.", "The gap in r²SCAN+rVV10 is typically 20 to 30% too narrow, by our tests."], "structure": {"cell": {"a": 10.801, "c": 6.294}, "sites": [["La", "6c", 0.1347, 0.3562, 0], ["Au", "2a", 0, 0, 0.468], ["Sn", "2b", "1/3", "2/3", 0.5823], ["Se", "2b", "1/3", "2/3", 0.1869], ["Se", "6c", 0.0879, 0.5721, 0.7493], ["Se", "6c", 0.1032, 0.2688, 0.4811]], "relaxed_in": "r²SCAN+rVV10", "starting_structure": "a guess, made by putting other elements into another crystal's structure, and relaxing or resizing it with learned potentials"}, "values": {"sites": {"Au": {"isomer_shift_mm_per_s": null, "quadrupole_splitting_mm_per_s": 3.83, "Vzz_1e21_V_per_m2": 36.1, "asymmetry": 0, "Vzz_axis": "along c"}}}, "ground_state": {"method": "r²SCAN+rVV10", "program": "dft", "energy_above_hull_meV_per_atom": 0, "magnetic_order": "none"}, "notes_on_the_results": {"notes": ["The parameters are for atoms at rest. Velocities are for the γ ray of 77.3 keV. The splitting has the sign of eQVzz, for the ground level's tabulated quadrupole moment Q of +547 mb (Stone, IAEA, INDC(NDS)-0833, 2021).", "At Au the isomer shift comes out as +0.41 mm/s.", "By Löwdin's projections in the DFT code, Au's d orbitals hold 9.69 electrons, and dxy + dx²−y² − (dxz + dyz)/2 − dz² is −0.11, with z along the axis of Vzz. These counts move charge from anions to cations, so they compare only between sites with like neighbours, and to about 0.03 electron. A positive imbalance makes Vzz more positive, but uneven p orbitals, which aren't counted, often outweigh it.", "The isomer shift is against a source in Pt, from the density at the nucleus by a straight line that is fitted to the measured shifts of 12 sites. It misses those by nearly a fifth of their range, so the shift isn't given as a value."]}, "run_times": {"this_property": ["r²SCAN+rVV10 single point with electric field gradients (24 atoms, 96 k-points): 3.0 min on 4 vCPUs (Intel Xeon).", "r²SCAN+rVV10 single point (24 atoms, 96 k-points): 42 s on 16 vCPUs (AMD EPYC).", "Together these used 23 vCPU-minutes."]}}